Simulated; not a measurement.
{"formula": "Ca3Pt4In7", "space_group": "C2/m", "property": "Bader charges", "method": {"name": "r²SCAN, with Bader's analysis of the density", "program": "our DFT code", "known_error": "In our tests on over 100 crystals, our DFT code's and VASP's mean charges of an element differed by 0.01 e in the median, and by about 0.3 e at most, in perchlorates, where our DFT code's match a calculation with all the electrons."}, "notes": ["Sites are numbered by element in the order of the structure's list, and are given only where an element's atoms differ by 0.05 e or more.", "A Bader charge is not an oxidation state: in a salt it's usually smaller, and in an alloy it also counts how the atoms share the space.", "Our own script averages the atoms' charges, and gives any maximum of the density on a bond between two like atoms of a non-metal or metalloid to those atoms.", "Electrons between the atoms, as in an electride, count as an atom's unless the density has a maximum there.", "The values leave out spin–orbit coupling."], "values": {"mean_charges_e": {"Ca": 1.43, "Pt": -1.49, "In": 0.24}, "charges_of_unlike_sites_e": {"Ca1": 1.48, "Ca2": 1.4, "Pt1": -1.45, "Pt2": -1.53, "In1": -0.1, "In2": 0.27, "In3": 0.38, "In4": 0.24}, "mean_basin_volumes_Å3": {"Ca": 14.4, "Pt": 28.9, "In": 22.1}}, "structure": {"cell": {"a": 16.588, "b": 4.461, "c": 10.053, "beta": 122.48}, "sites": [["Ca", "2a", 0, 0, 0], ["Ca", "4i", 0.3059, 0, 0.2958], ["Pt", "4i", 0.1177, 0, 0.8353], ["Pt", "4i", 0.3367, 0, 0.7231], ["In", "2c", 0, 0, 0.5], ["In", "4i", 0.1624, 0, 0.4311], ["In", "4i", 0.3165, 0, 0.9706], ["In", "4i", 0.4969, 0, 0.7141]], "relaxed_in": "r²SCAN", "starting_structure": "a calculated one from the Alexandria database"}, "ground_state": {"method": "r²SCAN", "program": "our DFT code", "energy_above_hull_meV_per_atom": 49, "magnetic_order": "none"}, "run_times": {"this_property": ["Our DFT code, r²SCAN single point with Bader charges (14 atoms, 288 k-points): 20 s on 16 vCPUs (AMD EPYC)."]}}